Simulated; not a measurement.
{"formula": "VIr2Pd", "space_group": "Amm2", "property": "Bader charges", "method": {"name": "r²SCAN, with Bader's analysis of the density", "program": "our DFT code", "known_error": "In our tests on over 100 crystals, our DFT code's and VASP's mean charges of an element differed by 0.01 e in the median, and by about 0.3 e at most, in perchlorates, where our DFT code's match a calculation with all the electrons."}, "notes": ["Sites are numbered by element in the order of the structure's list, and are given only where an element's atoms differ by 0.05 e or more.", "A Bader charge is not an oxidation state: in a salt it's usually smaller, and in an alloy it also counts how the atoms share the space.", "Our own script averages the atoms' charges, and gives any maximum of the density on a bond between two like atoms of a non-metal or metalloid to those atoms.", "Electrons between the atoms, as in an electride, count as an atom's unless the density has a maximum there.", "The values leave out spin–orbit coupling."], "caution": "The crystal's structure or ground state is in some doubt; see the notes after the results.", "values": {"mean_charges_e": {"V": 1.37, "Ir": -0.54, "Pd": -0.3}, "charges_of_unlike_sites_e": {"Ir1": -0.57, "Ir2": -0.52, "Ir3": -0.53}, "mean_basin_volumes_Å3": {"V": 8.8, "Ir": 16.3, "Pd": 14.3}}, "structure": {"cell": {"a": 4.334, "b": 5.423, "c": 9.479}, "sites": [["V", "2a", 0, 0, 0], ["V", "2b", 0.5, 0, 0.3452], ["Ir", "2a", 0, 0, 0.5052], ["Ir", "2b", 0.5, 0, 0.8403], ["Ir", "4d", 0, 0.2496, 0.7587], ["Pd", "4e", 0.5, 0.2463, 0.0917]], "relaxed_in": "r²SCAN", "starting_structure": "a calculated one from the Open Quantum Materials Database"}, "ground_state": {"method": "r²SCAN", "program": "our DFT code", "energy_above_hull_meV_per_atom": 82, "magnetic_order": "ferromagnetic", "kind_of_order_is_decided_in_this_method": false}, "notes_on_the_results": {"notes": ["The remaining notes are on the crystal's structure and ground state.", "The magnetic order is undecided, since the lowest states are too close to rank with confidence. DFT often gives a metal weak moments that the real one lacks, so this one's may not be real."]}, "run_times": {"this_property": ["Our DFT code, r²SCAN single point with Bader charges (8 atoms, 864 k-points, spin-polarised): 1.8 min on 16 vCPUs (Intel Xeon)."]}}